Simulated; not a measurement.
{"formula": "VCrNi6", "space_group": "Amm2", "property": "orbital make-up of the electronic states", "method": {"name": "r²SCAN, with Löwdin's projections of the states", "program": "our DFT code", "known_error": "In our tests on 61 crystals, our DFT code and VASP agreed within 0.05 eV on a centre and 1 point on a share nine times in ten, but another choice of orbitals often changes a share by 10 to 60% of itself, and typically moves a centre by 0.1 eV, or by 0.3 for an early metal's d and 0.7 for a metal's p."}, "notes": ["Our DFT code projects the states on free atoms' orbitals, made orthogonal by Löwdin's method, and our own script averages over energy, so counts and shares are approximate.", "A shell's centre is the mean energy of the middle 80% of its filled states, over all its element's atoms, and its marks are the means around their 10% and 90% points. Its count includes its share of the bonds, so a formally empty shell has one too.", "Energies are from the Fermi level, and states are counted down to −12 eV, or −17 for V 3d and Cr 3d. A shell may have gaps between its marks, so its centre is a mean and needn't be a level. Weight in a distant band can pull a mark far out, and the centre too.", "Densities of states are of both spins, and are converged to about 5%, except beside narrow peaks and in dips. Those at the Fermi level are averaged over about 0.1 eV, so beside a steep edge they take in its tail.", "The rest of the states lies in shells that aren't named, such as most elements' outer s, or in no orbital, as between the atoms. Most metals' empty p shells aren't projected on, so their neighbours' counts and shares take in part of that weight.", "The remaining notes are on the crystal's structure and ground state.", "r²SCAN puts the magnetic metals Cr, Fe and Co too low in energy beside many of their compounds, so one that has been made can seem unstable, most of all where that element is among its competing phases.", "r²SCAN can give a metal moments that are too large, or that the real one lacks, and can choose the wrong order."], "values": {"filled_shells": {"V 3d": {"electrons_per_atom": 3.9, "centre_eV": -2.61, "lower_mark_eV": -4.6, "upper_mark_eV": -0.6}, "Cr 3d": {"electrons_per_atom": 5.1, "centre_eV": -2.2, "lower_mark_eV": -4.5, "upper_mark_eV": -0.4}, "Ni 3d": {"electrons_per_atom": 8.8, "centre_eV": -2.29, "lower_mark_eV": -4.1, "upper_mark_eV": -0.7}}, "states_at_the_fermi_level_per_eV_per_atom": 0.86, "mean_states_per_eV_per_atom_in_ranges_from_the_fermi_level": {"−1.5 to 0 eV": 1.56, "−0.3 to 0 eV": 0.9, "0 to 0.3 eV": 0.92, "0 to 1.5 eV": 0.91}, "shares_at_the_fermi_level_percent": {"Ni 3d": 63, "Cr 3d": 16, "V 3d": 12, "the rest": 9}, "states_at_the_fermi_level_per_eV_per_atom_of_its_element": {"V 3d": 0.84, "Cr 3d": 1.06, "Ni 3d": 0.72}}, "structure": {"cell": {"a": 3.494, "b": 7.108, "c": 7.12}, "sites": [["V", "2a", 0, 0, 0], ["Cr", "2b", 0.5, 0, 0.2716], ["Ni", "2a", 0, 0, 0.5166], ["Ni", "2b", 0.5, 0, 0.7647], ["Ni", "4d", 0, 0.2499, 0.2611], ["Ni", "4e", 0.5, 0.2467, 0.0147]], "relaxed_in": "r²SCAN", "starting_structure": "a calculated one from the Alexandria database"}, "ground_state": {"method": "r²SCAN", "program": "our DFT code", "energy_above_hull_meV_per_atom": 74, "magnetic_order": "ferrimagnetic"}, "notes_on_the_results": {"notes": ["Within 1.5 eV of the Fermi level the density of states, per eV and atom and averaged over about 0.1 eV, is highest (2.28) at the lower end of that range. Within 1.5 eV of the Fermi level it is lowest (0.55) at the upper end of that range."]}, "run_times": {"this_property": ["Our DFT code, r²SCAN single point with density of states (8 atoms, 490 k-points, 3,211-point k-mesh for the density of states, spin-polarised): 2.9 min on 16 vCPUs (Intel Xeon)."]}}